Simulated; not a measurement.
{"formula": "BPO4", "space_group": "I-4", "property": "electric field gradients and quadrupole couplings", "method": {"name": "r²SCAN", "program": "dft", "known_error": "In our tests on 74 crystals, 83 quadrupole couplings of various elements lay typically 10% from the measured ones, and within 25% four times in five, though small ones can be far off."}, "notes": ["The gradients are for atoms at rest. Vzz is the tensor's principal value of largest size. A coupling is the size of eQVzz/h, for the isotope's tabulated quadrupole moment Q (Stone, IAEA, INDC(NDS)-0833, 2021).", "The remaining notes are on the crystal's structure and ground state.", "The gap in r²SCAN is typically 20 to 30% too narrow, by our tests."], "structure": {"cell": {"a": 4.352, "c": 6.659}, "sites": [["B", "2a", 0, 0, 0], ["P", "2c", 0, 0.5, 0.25], ["O", "8g", 0.1387, 0.2414, 0.1231]], "relaxed_in": "r²SCAN", "starting_structure": "a measured one from the Crystallography Open Database"}, "values": {"sites": {"B": {"Vzz_1e21_V_per_m2": -0.074, "asymmetry": 0.0, "Vzz_axis": "along c", "isotope": "11B", "quadrupole_coupling_size_MHz": 0.072, "highest_NQR_line_MHz": 0.036}, "P": {"Vzz_1e21_V_per_m2": -0.46, "asymmetry": 0.0}, "O": {"Vzz_1e21_V_per_m2": 12.5, "asymmetry": 0.33, "isotope": "17O", "quadrupole_coupling_size_MHz": 7.72, "highest_NQR_line_MHz": 2.27}}}, "ground_state": {"method": "r²SCAN", "program": "dft", "energy_above_hull_meV_per_atom": 0, "magnetic_order": "none"}, "notes_on_the_results": {"notes": ["By Löwdin's projections, B's p orbital along the axis of Vzz holds 0.57 electrons, and the two across it 0.57 each on average. These counts move charge from anions to cations, so they compare only between sites with like neighbours, and to about 0.03 electron. So small an imbalance says little about the gradient."]}, "run_times": {"this_property": ["r²SCAN single point with electric field gradients (6 atoms, 576 k-points): 3 s on 4 vCPUs (AMD EPYC).", "r²SCAN single point (6 atoms, 576 k-points): 4 s on 4 vCPUs (AMD EPYC).", "Together these used 28 vCPU-seconds."]}}